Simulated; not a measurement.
{"formula": "Cs2Ag2PuSe4", "space_group": "C2/m", "property": "band gap", "method": {"name": "HSE06, without phonons or spin–orbit coupling", "program": "dft", "known_error": "We have no test on such magnets, and in our tests on four magnetic dioxides of actinides HSE06 missed the measured gap by 0.3 eV on average."}, "notes": ["Whether the gap is direct is judged in the zone of the magnetic cell, which is twice as large as the crystal's primitive cell and folds its bands.", "Spin–orbit coupling, which is left out, splits a partly filled f shell, and may change this gap markedly.", "The remaining notes are on the crystal's structure and ground state.", "A partly filled 5f shell has several states in r²SCAN, and a calculation can end in one that is up to 0.1 eV per atom above the lowest, with another gap and another ranking of the magnetic orders.", "r²SCAN puts the filled 5f levels of plutonium too high and the empty ones too low, so the real gap may be much wider than r²SCAN's.", "r²SCAN+rVV10 can choose the wrong magnetic order, or give one to a crystal that really has none."], "caution": "The crystal's structure or ground state is in some doubt; see the notes after the results.", "values": {"band_gap_eV": 0.73, "gap_type": "indirect", "least_direct_gap_eV": 0.97, "band_gap_with_spin_orbit_eV": null}, "structure": {"cell": {"a": 15.569, "b": 4.289, "c": 8.388, "beta": 108.64}, "sites": [["Cs", "4i", 0.1353, 0, 0.5682], ["Ag", "4i", 0.3185, 0, 0.0198], ["Pu", "2a", 0, 0, 0], ["Se", "4i", 0.1889, 0, 0.1784], ["Se", "4i", 0.4875, 0, 0.2219]], "relaxed_in": "r²SCAN+rVV10", "starting_structure": "a calculated one from the Alexandria database"}, "ground_state": {"method": "r²SCAN+rVV10", "program": "dft", "energy_above_hull_meV_per_atom": 0, "band_gap_eV": 0.29, "band_gap_with_spin_orbit_eV": 0.3, "magnetic_order": "antiferromagnetic", "kind_of_order_is_decided_in_this_method": false}, "notes_on_the_results": {"notes": ["HSE06 with spin–orbit coupling isn't set up here for magnets. The change that the coupling makes in r²SCAN+rVV10 would leave a gap of 0.74 eV, but what it does to this partly filled shell there needn't hold in HSE06.", "The remaining notes are on the crystal's structure and ground state.", "The ground state's moments on plutonium are the spins alone, without the orbital moments that spin–orbit coupling brings. The real moments on plutonium, and their order, may be quite different, or they may vanish.", "The magnetic order is undecided, since the lowest states are too close to rank with confidence.", "The ground state's band edges weren't searched for again with spin–orbit coupling, so its gap with that may be too wide."]}, "run_times": {"this_property": ["HSE06 single point with band energies, 3 runs (18 atoms, 25 k-points, bands at 5 k-points, spin-polarised): 14 to 27 min each on 32 vCPUs (Intel Xeon), summing to 65 min.", "PBEsol+U single point, 2 runs (18 atoms, 12 k-points, spin-polarised): 44 to 80 s each on 4 vCPUs (Intel Xeon).", "PBEsol+U single point (18 atoms, 12 k-points, spin-polarised): 5.7 min on 16 vCPUs (Intel Xeon).", "PBEsol+U search for the lowest filling of the orbitals (18 atoms, 12 k-points, spin-polarised, light settings): 18 min on 4 vCPUs (Intel Xeon).", "Together these used 37 vCPU-hours."]}}